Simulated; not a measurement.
{"step": "SiH2CH2CHCH2* → CH2CHCH2* + SiH2*", "face": "δ-Ni₂Si(100)", "about": "Part of a network of reactions for the thermal atomic layer deposition of Ni2Si on itself. The slab was cut from the crystal at rev-vdW-DF2's lattice (a = 5.016, b = 3.715, c = 7.040 Å), and is 6.9 Å thick, with its lowest 44% of atoms held and Ni outermost. In rev-vdW-DF2 it had the lowest surface energy, by only 1 to 3%, of 57 endings of 9 low-index faces that aren't polar, each in its smallest cell, at chemical potentials midway between those of the film's equilibria with its two neighbouring solids. In rev-vdW-DF2's tests of this slab with Cl, CO and an adatom, a finer k-mesh than the energies' moved an energy of adsorption by up to 0.007 eV (0.5%), a wider cell (where the site was the same) by 0.009 eV (0.7%), and more held layers by 0.07 eV (5.0%), where the percentages are of those energies' mean size. The film is taken to be this form of the crystal, though it may grow in another, or be amorphous.", "method": "Plane-wave PAW DFT in our DFT code. rev-vdW-DF2 made the structures and vibrations, from starts that learned potentials proposed, and r²SCAN+rVV10, optB88-vdW and RPBE are single points on those structures. optB88-vdW is close kin to rev-vdW-DF2, so their agreement shows little, and RPBE has no dispersion, so it binds large fragments too weakly. A star marks what is adsorbed. Each fragment is alone in its cell on a clean face, where a film that grows is crowded and rough. Energies are electronic, with no zero-point energy unless they say so. The slab is Ni48Si24, with its lowest 32 atoms held, in a cell of 1.05 nm² by 22.5 Å, with a dipole correction. Its k-mesh is 2×2 shifted for structures and 3×3 for energies, which are extrapolated from a Gaussian smearing of 0.2 eV. Each energy had a search for lower electronic states. rev-vdW-DF2's also tested for a magnet, and the other methods have spin only where it found one. Wavenumbers are with the slab held still, so by the reduced mass the stretch of a bond to one of its atoms is too low, by up to about half where that atom is much the lighter. Reactants and products are each at their lowest found, and apart, from runs that aren't among those timed here. Atoms count as bonded within 1.22 times the sum of their covalent radii plus 0.1 Å, and hollows of different stacking aren't told apart.", "search": "The learned potential PET-MAD began 18 scans and 40 guesses with the bonds half made, and refined the lowest, which it also tried at 24 other places. Another learned potential climbed from 32 copies of the lowest tops. DFT tried 1 of the lowest paths, and a lower one may exist. Moves between sites and conformers are taken to be faster than the step. One calculator jumped between all these structures, which is the likely cause of any warning on its trajectory's energy.", "known_errors": ["Against 15 barriers of small molecules on Ru, Rh, Ir and NiAl, derived from measurements (three are those of functionals that match molecular beams, one of them RPBE), the mean absolute error was 0.41 eV (46% of the mean size) in rev-vdW-DF2, 0.50 (55%) in r²SCAN+rVV10, 0.35 (39%) in optB88-vdW and 0.16 (18%) in RPBE. On average rev-vdW-DF2 put the 7 from the gas 0.56 eV (77%) too low, the 5 splittings on the surface 0.29 eV (31%) too low and the 3 recombinations 0.28 eV (22%) too high. In rev-vdW-DF2, 29 differences between them of over 0.2 eV (0.87 on average) were 58% off, and 86% had the right sign. So rev-vdW-DF2 missed our pass mark (0.2 eV and 25%, with differences under 50% off and 85% right in sign). RPBE met it. Trends between faces are barely tested. No measured case had a halogen, a precursor or a large ligand, or was on Mo or a silicide.", "A random 162 steps were searched again on PET-MAD alone, about three times as hard and from another seed. In rev-vdW-DF2 its top was over 0.1 eV lower (about 14% of a typical barrier) in 24, and that much higher in 11. Only 10 of the lower ones were converged saddles that lead to the products, and those were at most 0.5 eV lower.", "As a test of the program alone, VASP made r²SCAN+rVV10 single points on the same structures for 1099 steps of smaller fragments without spin. Its barriers differed from our DFT code's by a mean 0.004 eV (0.6% of their mean size), and by at most 0.03."], "outcome": "The top is a saddle that was converged on DFT's forces, with a negative curvature along its mode. DFT relaxations from its two sides gave the structures before and after it. Those could stop at 0.05 eV/Å, so either may be a shelf and no true minimum.", "top_above_the_reactants_eV": {"rev-vdW-DF2": 1.1, "r²SCAN+rVV10": 1.11, "optB88-vdW": 1.13, "RPBE": 1.2, "range": "0.10 eV, 9% of their mean size (0.03 eV without RPBE)"}, "reaction_energy_eV": {"rev-vdW-DF2": 0.44, "r²SCAN+rVV10": 0.45, "optB88-vdW": 0.45, "RPBE": 0.44, "range": "0.01 eV, 2% of their mean size (0.01 eV without RPBE)", "signs": "agree"}, "rates": {"about": "By transition-state theory, at kT/h over the highest in free energy of the top and the two sides, with no tunnelling, diffusion or count of equivalent paths. Where two fragments meet, a constant is per site, and is to be multiplied by both coverages. The adsorbate's atoms vibrate harmonically on a rigid slab, with imaginary modes and those under 50 cm⁻¹ raised to that, which understates the entropy of what is loosely bound.", "°C": [200, 300, 400], "forward": {"rev-vdW-DF2_zero_point_change_to_the_top_eV": -0.05, "rev-vdW-DF2_prefactor_over_the_top_at_300_°C_per_s": "1.2e+13", "log10_rate_constant_per_s": {"rev-vdW-DF2": [1.8, 3.8, 5.3], "r²SCAN+rVV10": [1.7, 3.8, 5.2], "optB88-vdW": [1.5, 3.6, 5.1], "RPBE": [0.8, 3.0, 4.6], "range": [1.0, 0.8, 0.7], "range_without_RPBE": [0.3, 0.2, 0.2]}}, "backward": {"rev-vdW-DF2_zero_point_change_to_the_top_eV": -0.01, "rev-vdW-DF2_prefactor_over_the_top_at_300_°C_per_s": "1.1e+12", "log10_rate_constant_per_s": {"rev-vdW-DF2": [5.2, 6.4, 7.2], "r²SCAN+rVV10": [5.2, 6.4, 7.2], "optB88-vdW": [4.9, 6.2, 7.1], "RPBE": [4.1, 5.5, 6.5], "range": [1.1, 0.9, 0.7], "range_without_RPBE": [0.3, 0.2, 0.1]}}}, "in_rev-vdW-DF2": {"apart": {"SiH2CH2CHCH2*": "C to 1 Ni (×2); Si to 3 Ni and 2 Si; H to 1 Ni (×2)", "CH2CHCH2*": "C to 1 Ni (×3)", "SiH2*": "Si to 3 Ni and 2 Si; H to 1 Ni"}, "along_the_path": {"before": {"eV_against_the_top_on_the_structures_mesh": -0.63, "parting_C6–Si9_Å": 2.3, "bonded": "C to 1 Ni (×2); C to 2 Ni; Si to 3 Ni and 2 Si; H to 1 Ni"}, "top": {"eV_against_the_top_on_the_structures_mesh": 0.0, "parting_C6–Si9_Å": 3.33, "bonded": "C to 1 Si; C to 1 Ni; C to 2 Ni; Si to 3 Ni and 2 Si; H to 1 Ni"}, "after": {"eV_against_the_top_on_the_structures_mesh": -0.29, "parting_C6–Si9_Å": 4.09, "bonded": "C to 1 Ni and 1 Si (×2); C to 1 Ni; Si to 3 Ni and 3 Si; H to 1 Ni"}}, "at_the_top": {"bonds_to_the_slab_Å": {"C1–Si(s)": [2.15], "C4–Ni(s)": [2.01], "C6–Ni(s)": [2.19, 2.29], "Si9–Ni(s)": [2.25, 2.27, 2.37], "Si9–Si(s)": [2.69, 2.84], "H11–Ni(s)": [1.64]}, "own_bonds_Å": {"C1–C4": 1.45, "C4–C6": 1.43, "Si9–H10": 1.5, "Si9–H11": 1.68}, "bader_charge_e": -0.23, "bader_charges_e": {"C1": -0.36, "C4": -0.09, "C6": -0.18, "Si9": 1.31}, "work_function_eV": {"clean": 4.95, "with_it": 4.39}, "d_band_centre_of_the_bonded_atoms_when_clean_eV": -1.55, "largest_move_of_a_slab_atom_Å": 0.44, "wavenumbers_cm-1": "100i 107 136 177 249 268 283 292 418 440 484 519 652 674 682 846 901 934 965 999 1068 1175 1205 1350 1402 1432 1472 2096 2934 2969 3033 3056 3072", "structure_Å": "C1 0.00 0.00 1.51; H2 0.11 1.00 1.93; H3 0.82 -0.67 1.78; C4 -1.34 -0.54 1.63; H5 -2.16 0.17 1.74; C6 -1.63 -1.93 1.75; H7 -0.83 -2.60 2.07; H8 -2.63 -2.17 2.17; Si9 -2.16 -5.13 0.98; H10 -2.88 -6.06 1.92; H11 -0.60 -5.14 1.59; Si(s) 0.48 0.50 -0.53; Ni(s) -1.18 -1.20 -0.26; Ni(s) -2.80 -3.11 0.17; Ni(s) -2.19 -4.97 -1.38; Si(s) -1.65 -7.19 -0.68; Si(s) -4.41 -4.58 -0.67; Ni(s) -0.15 -5.50 0.06"}}, "run_times": ["a search for a fragment's poses with the learned potential PET-MAD (83 atoms): 444 s on 16 vCPUs (AMD EPYC).", "a search for a step's saddles with the learned potential PET-MAD (83 atoms): 1,308 s on 16 vCPUs (Intel Xeon).", "rev-vdW-DF2 search for a saddle and its ends in our DFT code, with the learned potential PET-MAD choosing the steps (83 atoms): 344 s on 16 vCPUs (AMD EPYC).", "rev-vdW-DF2 relaxation of a slab in our DFT code (72 atoms): 23 s on 16 vCPUs (AMD EPYC).", "rev-vdW-DF2 single point on a slab in our DFT code, with a search for lower electronic states, 3 runs (72 to 83 atoms): 21 to 386 s each on 16 vCPUs (AMD EPYC, Intel Xeon).", "r²SCAN+rVV10 single point on a slab in our DFT code, with a search for lower electronic states, 2 runs (72 to 83 atoms): 89 to 114 s each on 16 vCPUs (AMD EPYC).", "optB88-vdW single point on a slab in our DFT code, with a search for lower electronic states, 2 runs (72 to 83 atoms): 32 to 49 s each on 16 vCPUs (AMD EPYC).", "RPBE single point on a slab in our DFT code, with a search for lower electronic states, 2 runs (72 to 83 atoms): 26 to 36 s each on 16 vCPUs (AMD EPYC).", "searches for saddles and their ends with a learned potential, and not DFT (83 atoms): 45 s on one shared H100.", "rev-vdW-DF2 force constants of an adsorbate by finite differences in our DFT code, 2 runs (83 atoms): 312 to 807 s each on 16 vCPUs (AMD EPYC, Intel Xeon)."]}